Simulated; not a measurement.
{"formula": "Sr2ScCrAsO3", "space_group": "P4/nmm", "property": "relaxed structure and formation energy", "method": {"name": "r²SCAN", "program": "dft", "known_error": "On oxides and halides in our tests, it missed measured formation enthalpies by 0.07 eV per atom and volumes by 1% on average. Its competing phases and elements may have used any of our builds. Put on one zero, their energies agreed within 0.13 meV per atom in nine of ten, but about one magnetic run in fifty ended in another state."}, "notes": ["The hull is built from a list of measured and predicted phases of these elements, in the same method. Most of those were relaxed by a learned potential and then loosely by DFT, which in a few left the potential's cell as it was.", "In our tests the cohesive energies of 22 transition metals missed by 0.4 eV per atom on average, and a compound carries its elements' errors in proportion.", "The states at the Fermi level are averaged over about 0.1 eV.", "A label such as Sr1 counts that element's sites, in the structure's order.", "Our list of phases has no other structure of this formula, so none was compared.", "Without a U, r²SCAN can turn an insulating oxide or halide with moments into a metal.", "r²SCAN can give a metal moments that are too large, or that the real one lacks, and can choose the wrong order."], "caution": "Some of these results are doubtful; see the notes after them.", "structure": {"origin_choice": 2, "cell": {"a": 4.063, "c": 16.152}, "sites": [["Sr", "2c", 0.25, 0.25, 0.1967], ["Sr", "2c", 0.25, 0.25, 0.4162], ["Sc", "2c", 0.25, 0.25, 0.6873], ["Cr", "2a", 0.75, 0.25, 0], ["As", "2c", 0.25, 0.25, 0.9049], ["O", "2c", 0.25, 0.25, 0.565], ["O", "4f", 0.75, 0.25, 0.2927]], "relaxed_in": "r²SCAN", "before_relaxation": {"source": "a calculated one from the Open Quantum Materials Database", "space_group": "P4/nmm", "origin_choice": 2, "cell": {"a": 4.117, "c": 15.992}, "sites": [["Sr", "2c", 0.25, 0.25, 0.1963], ["Sr", "2c", 0.25, 0.25, 0.4155], ["Sc", "2c", 0.25, 0.25, 0.6889], ["Cr", "2a", 0.75, 0.25, 0], ["As", "2c", 0.25, 0.25, 0.9009], ["O", "2c", 0.25, 0.25, 0.565], ["O", "4f", 0.75, 0.25, 0.2921]]}}, "values": {"formation_energy_eV_per_atom": -2.584, "energy_above_hull_meV_per_atom": 0, "cohesive_energy_eV_per_atom": 5.4, "band_gap_eV": 0.0, "states_at_fermi_level_per_eV_per_atom": 0.23, "unenhanced_sommerfeld_coefficient_mJ_per_K2_per_mol_of_atoms": 0.53, "density_g_per_cm3": 4.92, "volume_Å3_per_atom": 16.67, "magnetic_order": "antiferromagnetic", "kind_of_order_is_decided_in_this_method": true, "net_moment_μB_per_formula_unit": 0.0, "dimensions_of_bonding": 3, "is_polar": false, "nearest_neighbours_Å": {"Sc–O": 1.98, "Sr–O": 2.4, "Cr–As": 2.55}, "neighbours": {"Sr1": "4 O at 2.56 Å and 4 As at 3.31 Å [SrO₄As₄ square antiprism]", "Sr2": "9 O (1 at 2.40, 4 at 2.85 and 4 at 2.89 Å)", "Sc": "5 O (1 at 1.98 and 4 at 2.06 Å), 8 Sr (4 at 3.32 and 4 at 3.43 Å) and 1 As at 3.51 Å", "Cr": "4 As at 2.55 Å and 4 Cr at 2.87 Å [CrAs₄ tetrahedron]", "As": "4 Cr at 2.55 Å, 4 Sr at 3.31 Å and 1 Sc at 3.51 Å", "O1": "1 Sc at 1.98 Å and 5 Sr (1 at 2.40 and 4 at 2.89 Å)", "O2": "2 Sc at 2.06 Å (162° apart) and 4 Sr (2 at 2.56 and 2 at 2.85 Å)"}, "shortest_distances_of_other_pairs_Å": {"Sr–Sr": 3.55, "Sr–Cr": 3.77}, "lowest_mixture_of_other_formulas": [{"formula": "Sr3ScCrO6", "space_group": "R-3c", "share_of_atoms": 0.344, "formation_energy_eV_per_atom": -3.149, "structure_is_by_analogy": true}, {"formula": "SrSc2O4", "space_group": "Pnma", "share_of_atoms": 0.328, "formation_energy_eV_per_atom": -3.647, "structure_is_from": "the Materials Project"}, {"formula": "SrCr2As2", "space_group": "I4/mmm", "share_of_atoms": 0.156, "formation_energy_eV_per_atom": -0.705, "structure_is_from": "the Materials Project"}, {"formula": "Sr5As4", "space_group": "Cmce", "share_of_atoms": 0.141, "formation_energy_eV_per_atom": -1.346, "structure_is_by_analogy": true}, {"formula": "Cr", "share_of_atoms": 0.031}], "energy_above_that_mixture_meV_per_atom": -6}, "notes_on_the_results": {"notes": ["DFT reaches this structure both by itself and after a learned potential has taken the relaxation's first steps. Its relaxation looked for no distortion of lower symmetry, except any that an order of spins or orbitals brings. A separate calculation of its harmonic phonons, in the same method, gave an imaginary mode. That may mean that the crystal would distort at 0 K, but in a metal or a magnet it can also be only an error of that calculation. These values are for the structure as given.", "Through its 4 As and 4 O, Sr1 shares faces with 5 Sr and 4 Sc, edges with 4 Cr, and corners with 8 Sr and 8 Cr. Through its 9 O, Sr2 shares faces with 5 Sr and 4 Sc, edges with 4 Sr, and corners with 8 Sr and 1 Sc. Through its 1 As and 5 O, Sc shares faces with 8 Sr, and corners with 1 Sr, 4 Sc (Sc–O–Sc 162°) and 4 Cr. Through its 4 As, Cr shares edges with 4 Sr and 4 Cr, and corners with 8 Sr, 4 Sc and 4 Cr (Cr–As–Cr 106°).", "The formation energy is relative to fcc Sr (ferromagnetic in r²SCAN, unlike the real metal; the moments lower that metal by about 8 meV per Sr atom), hcp Sc (ferromagnetic in r²SCAN, unlike the real metal; the moments lower that metal by about 40 meV per Sc atom), antiferromagnetic bcc Cr, black As (not its usual form) and O₂ molecules.", "Its electrons could fill whole bands, but these overlap the next by at least 1.91 eV."]}, "run_times": {"relaxation_and_ground_state": ["r²SCAN single point, 24 runs: from 9 s (16 atoms, 32 k-points, spin-polarised) to 3.7 min (32 atoms, 128 k-points, spin-polarised, light settings) on 4 vCPUs, summing to 27 min.", "r²SCAN single point (64 atoms, 64 k-points, spin-polarised, light settings): 6 s on one H100 GPU.", "r²SCAN single point, 4 runs (spin-polarised): from 11 s (16 atoms, 324 k-points) to 64 s (64 atoms, 64 k-points, light settings) on 16 vCPUs (AMD EPYC), summing to 1.9 min.", "r²SCAN relaxation, 3 runs (spin-polarised, 7 steps): from 24 s (16 atoms, 243 k-points) to 2.3 min (32 atoms, 100 k-points) on 16 vCPUs, summing to 3.3 min.", "r²SCAN relaxation, 3 runs (16 atoms, spin-polarised): from 21 s (50 k-points, 5 steps) to 76 s (243 k-points, 7 steps) on 4 vCPUs, summing to 2.7 min.", "r²SCAN single point with band energies (16 atoms, 324 k-points, bands at 103 k-points, spin-polarised): 5 s on one H100 GPU.", "Together these used 3.3 vCPU-hours and 10 s of an H100."]}}